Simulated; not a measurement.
{"formula": "Zr3CoSi2", "space_group": "Pnma", "property": "altermagnetism and spin splitting", "method": {"name": "r²SCAN", "program": "The DFT code and BoltzTraP2 26.3.1", "known_error": "Its classing of a given order agreed with a second analysis for all 137 antiferromagnets in our tests, and r²SCAN overstated the largest splitting by 40% in the one metal that we set against photoemission (Yang et al., arXiv:2405.12575)."}, "notes": ["The remaining notes are on the crystal's structure and ground state.", "r²SCAN puts the magnetic metals Cr, Fe and Co too low in energy beside many of their compounds, so one that has been made can seem unstable, most of all where that element is among its competing phases."], "caution": "The crystal's structure or ground state is in some doubt; see the notes after the results.", "values": {"is_altermagnet": true, "largest_spin_moment_within_a_sphere_μB": 0.63, "wave_type": "d", "mean_splitting_in_the_top_1_eV_of_filled_states_eV": 0.023, "mean_splitting_in_the_bottom_1_eV_of_empty_states_eV": 0.026, "largest_splitting_in_those_filled_states_eV": 0.134, "largest_spin_polarisation_of_a_current_percent": null, "is_clearly_below_other_sorts_of_order": false, "best_other_order_less_best_altermagnet_meV_per_magnetic_atom": 2.3}, "structure": {"cell": {"a": 10.597, "b": 3.858, "c": 10.418}, "sites": [["Zr", "4c", 0.0511, 0.25, 0.1233], ["Zr", "4c", 0.2109, 0.25, 0.8062], ["Zr", "4c", 0.3799, 0.25, 0.065], ["Co", "4c", 0.1349, 0.25, 0.3597], ["Si", "4c", 0.3061, 0.25, 0.5025], ["Si", "4c", 0.4763, 0.25, 0.813]], "relaxed_in": "r²SCAN", "starting_structure": "a guess, made by putting other elements into a known structure and scaling its cell"}, "ground_state": {"method": "r²SCAN", "program": "dft", "energy_above_hull_meV_per_atom": 49, "magnetic_order": "antiferromagnetic"}, "notes_on_the_results": {"notes": ["In the calculated order, spins are parallel out to 4.52 Å, and opposed in all of the Co–Co pairs at 5.77 Å and in all at 6.07 Å. The real crystal's pattern can be another.", "It is an altermagnet, of d-wave type. No translation or inversion takes one spin's atoms to the other's, but a twofold screw rotation does. So the two spins' bands are split, with a sign that changes across two surfaces through Γ. Of the orders that were searched, the best that isn't an altermagnet lies 4.4 meV per Co higher. That compares the best order of each sort on the structure and k-points of the search's rougher runs, and so leaves out what each gains by relaxing. An order that alternates from cell to cell is no altermagnet. For each of the 7 distinct ways to double the cell, the one that is most like this order was also run, with no atom moved from this order's own relaxed structure. The lowest of those, which alternates across the (101) planes, lies within 4 meV per Co of it, which is too close to rank. The energy that is given for the best other order counts the lowest of the doubled cells too.", "The splittings leave out spin–orbit coupling, and are between each band and the same band of the other spin at its k-point. A mean splitting is over a mesh of 251 k-points that is skewed to keep off the planes where symmetry allows no splitting. The largest splitting found in the top 1 eV of the filled states is 0.13 eV, between −0.13 and 0.00 eV from the Fermi level, at a point near k = (0.3, 0.41, 0.28). Bands are paired in order of energy, which understates a splitting where they cross. By BoltzTraP2, at 300 K and with one relaxation time for both spins, a current is polarised by 4% at most, which is less than the k-mesh resolves. Here k is in the reciprocal axes of the conventional cell.", "The remaining notes are on the crystal's structure and ground state.", "Only some starts reach its moments, and DFT often gives such a metal moments that the real one lacks, so this one's may not be real."]}, "run_times": {"this_property": ["r²SCAN single point with band energies (24 atoms, 224 k-points, bands at 125 k-points, spin-polarised): 2.7 min on 16 vCPUs (Intel Xeon).", "BoltzTraP2, band interpolation and Boltzmann transport for one spin (24 atoms, 17 bands, 143 irreducible k-points): 3 s on 16 vCPUs (AMD EPYC).", "r²SCAN single point, 12 runs (spin-polarised): from 25 s (24 atoms, 96 k-points) to 5.2 min (48 atoms, 48 k-points) on 16 vCPUs, summing to 33 min.", "Together these used 9.4 vCPU-hours."]}}